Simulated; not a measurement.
{"formula": "MgZr5P6", "space_group": "C2/m", "property": "Bader charges", "method": {"name": "r²SCAN, with Bader's analysis of the density", "program": "our DFT code", "known_error": "In our tests on over 100 crystals, our DFT code's and VASP's mean charges of an element differed by 0.01 e in the median, and by about 0.3 e at most, in perchlorates, where our DFT code's match a calculation with all the electrons."}, "notes": ["A Bader charge is not an oxidation state: in a salt it's usually smaller, and in an alloy it also counts how the atoms share the space.", "Our own script averages the atoms' charges, and gives any maximum of the density on a bond between two like atoms of a non-metal or metalloid to those atoms.", "Electrons between the atoms, as in an electride, count as an atom's unless the density has a maximum there."], "structure": {"cell": {"a": 6.49, "b": 11.231, "c": 6.491, "beta": 109.45}, "sites": [["Mg", "2a", 0, 0, 0], ["Zr", "2d", 0, 0.5, 0.5], ["Zr", "4g", 0, 0.3345, 0], ["Zr", "4h", 0, 0.164, 0.5], ["P", "4i", 0.2486, 0, 0.7533], ["P", "8j", 0.2491, 0.1658, 0.2501]], "relaxed_in": "r²SCAN", "starting_structure": "a calculated one from the Alexandria database"}, "values": {"mean_charges_e": {"Mg": 1.69, "Zr": 1.79, "P": -1.77}, "mean_basin_volumes_Å3": {"Mg": 5.5, "Zr": 13.6, "P": 24.9}}, "ground_state": {"method": "r²SCAN", "program": "our DFT code", "energy_above_hull_meV_per_atom": 29, "magnetic_order": "none"}, "repeats": [{"of": "Bader's analysis", "report": ["The program critic2 divided VASP's r²SCAN density of our DFT code's structure among the atoms by Bader's method.", "Bader charges, in e, as each element's mean: Mg +1.64, Zr +1.77 and P −1.75."]}], "run_times": {"this_property": ["Our DFT code, r²SCAN single point with Bader charges (12 atoms, 448 k-points): 18 s on 16 vCPUs (AMD EPYC)."]}}